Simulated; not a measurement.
{"formula": "Lu0.75Gd0.25TaO4", "space_group": "P2/c", "property": "random alloy", "of": {"alloy": "Lu1-xGdxTaO4", "x": 0.25}, "method": {"name": "r²SCAN on a special quasirandom cell of 96 atoms, at 0 K and without the entropy of mixing; the gap is HSE06's without spin–orbit coupling, from that cell's highest filled level to its lowest empty one", "program": "The DFT code, and icet 4.0 for the arrangement"}, "notes": ["The gap is that of one small arrangement, whose outermost levels may lie on a few atoms, so it can differ in a larger cell.", "In our tests two codes' mixing energies differed by up to 1.3 meV per atom, which here would be 0.04 eV in the interaction parameter.", "r²SCAN can choose the wrong magnetic order for an end member, or give one to a crystal that really has none.", "The cell holds only 4 Gd atoms, so it is a rough stand-in for a random alloy.", "The distances are means over each shared site's 8 nearest atoms.", "The formation energy is relative to ferromagnetic hcp Gd, hcp Lu (ferromagnetic in r²SCAN, unlike the real metal; the moments lower that metal by about 25 meV per Lu atom), bcc Ta and O₂ molecules."], "values": {"band_gap_eV": 5.74, "mixing_energy_meV_per_atom": 2.3, "interaction_parameter_eV_per_shared_site": 0.074, "formation_energy_eV_per_atom": -3.519, "net_spin_moment_μB_per_atom": 0.0, "mean_sizes_of_spin_moments_in_atomic_spheres_μB": {"Gd": 6.86}, "density_g_per_cm3": 9.52, "volume_Å3_per_atom": 12.07, "volume_above_vegards_law_percent": 0.0, "mean_nearest_neighbour_distances_Å": {"Lu–O": 2.34, "Gd–O": 2.39}}, "structure": {"cell": {"a": 5.081, "b": 5.447, "c": 5.265, "beta": 96.22}, "sites": [[{"Lu": 0.75, "Gd": 0.25}, "2e", 0, 0.2317, 0.25], ["Ta", "2f", 0.5, 0.6954, 0.25], ["O", "4g", 0.2491, 0.0842, 0.5973], ["O", "4g", 0.2679, 0.4339, -0.003]], "relaxed_in": "r²SCAN", "starting_structure": "one between the relaxed LuTaO4 and GdTaO4, both begun in the structure of LuTaO4, which is a calculated one from the Materials Project"}, "ground_state": {"method": "r²SCAN", "program": "dft", "energy_above_hull_meV_per_atom": 2}, "notes_on_the_results": {"notes": ["The cell's spins were started in the antiferromagnetic order that was found for GdTaO4. No other start was tried, so a lower state may exist, and a real alloy's spins may be disordered. The mixing energy is taken from each end member's own lowest state, which for LuTaO4 has no moments.", "The structure is the supercell's average, in LuTaO4's symmetry, and the atoms lie up to 0.06 Å from its sites. A learned potential took the relaxation's first steps, and DFT finished it."], "on_the_method": {"known_error": "In our tests on 35 oxides of early transition metals to which it gave over 4 eV, HSE06's gap was always wider than the measured one, mostly an edge of absorption, by 1.0 eV on average."}}, "run_times": {"this_property": ["r²SCAN single point, 3 runs (12 atoms): from 7 s (48 k-points) to 14 s (280 k-points) on 4 vCPUs (Intel Xeon), summing to 33 s.", "r²SCAN relaxation (12 atoms, 72 k-points, 7 steps): 12 s on 4 vCPUs (Intel Xeon 6975P-C).", "r²SCAN single point with band energies, 4 runs (12 atoms, 72 k-points): from 8 s (bands at 30 k-points) to 22 s (bands at 148 k-points) on 4 vCPUs, summing to 59 s.", "r²SCAN+SOC single point with band energies (12 atoms, 48 k-points, bands at 16 k-points): 20 s on 4 vCPUs (Intel Xeon 6975P-C).", "r²SCAN+SOC single point with band energies (12 atoms, 48 k-points, with a search for the band edges over many further k-points): 11 s on 16 vCPUs (Intel Xeon).", "The learned potential PET-OMat, first guess at the structure, which DFT may not use (12 atoms): 11 s on 4 vCPUs (Intel Xeon).", "r²SCAN single point, 13 runs (spin-polarised): from 8 s (12 atoms, 36 k-points, light settings) to 17 s (12 atoms, 60 k-points) on 4 vCPUs (AMD EPYC), summing to 2.7 min.", "r²SCAN single point, 7 runs (spin-polarised): from 8 s (24 atoms, 20 k-points, light settings) to 6.1 min (96 atoms, 48 k-points) on 16 vCPUs (AMD EPYC), summing to 7.2 min.", "r²SCAN relaxation, 2 runs (spin-polarised): 11 s (12 atoms, 60 k-points, 6 steps) and 4.0 min (96 atoms, 12 k-points, 7 steps) on 16 vCPUs (AMD EPYC).", "r²SCAN single point with band energies, 6 runs (spin-polarised): from 16 s (12 atoms, 280 k-points, bands at 15 k-points) to 9.8 min (96 atoms, 48 k-points, bands at 37 k-points) on 16 vCPUs (AMD EPYC), summing to 29 min.", "The learned potential PET-OMat, relaxations of the shaken end members, with the choice of their supercell (96 atoms): 56 s on 4 vCPUs (Intel Xeon).", "icet and the learned potential PET-OMat, search for a special quasirandom structure, and its relaxation to start DFT from (96 atoms): 74 s on 4 vCPUs (Intel Xeon).", "HSE06 single point with band energies (96 atoms, 8 k-points, bands at 2 k-points, spin-polarised): 7.8 min on 32 vCPUs (AMD EPYC).", "Together these used 16 vCPU-hours.", "Of these, the runs added for a random alloy's supercell (methods run: r²SCAN, a learned potential, HSE06) used 15 vCPU-hours.", "A calculation may also rest on runs that weren't added for it.", "Its runs, timed or not, include those on its pure end members."]}}